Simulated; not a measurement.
{"property": "adsorption energy", "adsorbate": "SiF2", "adsorbate_name": "silicon difluoride", "adsorbate_formula": "F2Si", "surface": "α-cristobalite SiO₂(101) with 4.9 single silanols per nm²", "series": ["Adsorption of SiFx on α-cristobalite SiO₂(101) with 4.9 single silanols per nm², changing the number of F", "Adsorption of SiF2 on hydroxylated crystalline oxides, changing the oxide", "Adsorption of SiF2 on hydroxylated SiO₂, changing its form and face", "Adsorption of SiF2 on the metals, nitrides and oxides that meet in selective deposition, changing the surface"], "definition": "The energy of the slab with one adsorbate, less those of the relaxed clean slab and the free adsorbate, so that a negative one means binding. It has no zero-point, thermal or spin–orbit term.", "method": "Plane-wave PAW DFT, with a dipole correction and Gaussian smearing of 0.01 eV, extrapolated to none. r²SCAN+rVV10 relaxed the slabs at a cutoff of 570 eV with the Γ point. rev-vdW-DF2, RPBE-D3, HSE06-D3 and ωB97M-V are self-consistent single points on those structures, at 510 eV (570 for ωB97M-V). D3 is the dftd3 library's, with zero damping for RPBE and Becke–Johnson damping for HSE06. The free adsorbate is in a box, at Γ. The DFT code's cutoffs are the middle of a smooth edge, and its single points have its search for lower electronic states. The slab's runs have no spin, and that with the adsorbate was tested for a magnetic state.", "slab": "The slab was cut from the bulk crystal, with two sheets of tetrahedra. Its lowest layers are held at the bulk's places, and their cut bonds are capped with H. Its top was annealed with the learned potential PET-MAD-S 1.6, and r²SCAN+rVV10 then chose among several forms. Its cell has 64 O, 32 Si and 16 H, and one adsorbate on one side, which is 0.61 per nm².", "search": "The learned potential PET-MAD with D3 proposed poses from 80 starts and 24 further moves, and a second search proposed other sites for a product. DFT took a few steps in 10 trials, and went on to relax 6. The search was for the whole molecule, and didn't look for its reactions, whose products may lie much lower. Starts were put in contact, so a barrier may lie between the gas and a structure here.", "known_errors": "Against 14 measured energies of small molecules on hydroxylated silica, r²SCAN+rVV10 failed our check. It missed them by 0.51 eV on average (95% of their mean), mostly binding too strongly, and changes between like cases by 0.30 eV (326%). The other methods' errors in the energies were 83% in rev-vdW-DF2, 78% in RPBE-D3, 101% in HSE06-D3 and 93% in ωB97M-V. All but one of those cases set a powder against the best site of a small patch of glass, which has deep hollows and strained Si. They leave out additions across a Si–O bond, by a rule made after the first results. On quartz, the one crystal, r²SCAN+rVV10's error was 5%. None of those adsorbates had F or Si. In 76 adsorptions of molecules on silicon and, less often, its oxide and nitride, mostly weak ones, the mean differences from our values corrected to CCSD(T) were 8% (0.05 eV) for r²SCAN+rVV10, 10% for rev-vdW-DF2, 12% for ωB97M-V, 15% for RPBE-D3 and 17% for HSE06-D3. In 70 random cases, two searches that were at least as thorough as this one differed by over 0.05 eV in five (by up to 1.2 eV, or about 50%), and in a sixth only one of them found a minimum with the molecule whole. So a lower structure is missed in a few per cent or more. In 25 cases, 1.3 to 2 times the area moved the energy by 0.02 eV on average (1%), and 0.19 at most. In 27 cases on nine crystalline faces, a slab half as thick again moved it by 0.01 eV on average (1%) and 0.08 at most, but on rutile TiO₂(110) the thickness moved it by up to 0.3 eV (12%).", "adsorption_energy_eV": {"r²SCAN+rVV10": -0.8, "rev-vdW-DF2": -0.66, "RPBE-D3": -0.53, "HSE06-D3": -0.8, "ωB97M-V": -0.72}, "agreement": "The 5 functionals agree on the sign. They span 0.27 eV, or 34% of r²SCAN+rVV10's value.", "lower_product_from_another_start": {"about": "So in r²SCAN+rVV10 the whole adsorbate is at best metastable. The barrier to this wasn't calculated and may be high, and other products may lie lower.", "binding": "It has become F2HOSi (with OH from the slab, bonded to the surface's Si). Within the slab 1 Si–O bond opened.", "energy_from_the_same_zero_eV": {"r²SCAN+rVV10": -1.88, "rev-vdW-DF2": -1.52, "RPBE-D3": -1.46, "HSE06-D3": -1.85, "ωB97M-V": -1.47}}, "in_r²SCAN+rVV10": {"geometry": {"about": "A bond here is a distance within 0.4 Å of the sum of two covalent radii, or 0.3 Å with H.", "binding": "Its Si is bonded to 1 O of the surface. It accepts 2 hydrogen bonds.", "bonds_to_the_surface": {"adsorbate Si (which had bonds to 2 F) to surface O (which had bonds to 1 H and 1 Si)": {"ang": [2.08], "bond_index_ICOBI": [0.38]}}, "hydrogen_bonds_ang": [{"surface O–H···F": 1.8}, {"surface O–H···F": 1.99}], "height_of_its_lowest_F_over_the_outermost_O_ang": 1.09, "its_most_changed_bonds_free_and_adsorbed_ang": {"Si–F": [[1.599, 1.65], [1.599, 1.643]]}, "angles_free_and_adsorbed_deg": {"at its bonded Si": [[100.6], [97.3]]}, "largest_move_in_the_slab_but_for_H_ang": {"O": 0.29}, "shortest_distance_to_its_periodic_images_ang": 10.58}, "parts_of_the_energy_eV": {"straining_the_slab": 0.21, "straining_the_adsorbate": 0.07, "joining_the_two_in_those_shapes": -1.08}, "rVV10's_term_within_the_whole_eV": -0.14, "bader_charges_e": {"net_on_the_adsorbate's_atoms": -0.01, "at_its_closest_bonds_before_and_after": {"adsorbate Si (which had bonds to 2 F)": [1.75, 1.77], "surface O (which had bonds to 1 H and 1 Si)": [-1.45, -1.49]}}, "dipole_of_the_free_adsorbate_debye": 0.97, "shift_of_the_vacuum_level_on_adsorption_eV": 0.2, "vibrations": {"about": "Harmonic and unscaled. The slab is fixed but for atoms bonded to the adsorbate (unless 6.5 or more times as heavy as their partner), so some modes are partly the slab's. The zero-point change is with all of it fixed. The adsorbed list has only modes with over 12% of their kinetic energy on the adsorbate, so it may lack the Si–O stretching against the surface, in which mostly the slab's lighter atom moves. Modes against the surface are rough, and those under 100 cm⁻¹ aren't listed.", "free_per_cm": [864, 845, 340], "adsorbed_per_cm": [762, 728, 377, 288, 222, 178, 117, 105], "change_of_zero_point_energy_on_adsorption_eV": 0.04}, "other_relaxed_structures": [{"binding": "Its Si is near enough to the surface's O for a long or partial bond. It accepts 1 hydrogen bond.", "closest_bonds": ["adsorbate Si (which had bonds to 2 F) to surface O (which had bonds to 1 H and 1 Si), 2.21 Å"], "energy_from_the_same_zero_eV": -0.54}], "structure": {"about": "In Å, from the slab's nearest atom, with z along the outward normal.", "cell_ang": [[12.857, 0.0, 0.0], [-2.052, 12.692, 0.0], [0.0, 0.0, 25.0]], "adsorbate": ["Si 2.38 1.03 1.47", "F 1.55 2.24 0.73", "F 1.24 -0.15 1.29"], "nearest_atoms_of_the_slab": ["H 0.00 0.00 0.00", "H -0.07 3.19 0.09", "O 3.12 0.44 -0.38", "H 3.17 -0.53 -0.44", "O -0.57 0.30 -0.72", "O 1.99 2.07 -2.15", "O -0.73 3.77 -0.30", "Si 3.32 1.24 -1.84", "Si -0.42 4.44 -1.75", "O 4.58 2.23 -1.72"]}}, "orbital_levels_from_the_vacuum_eV": {"about": "A thin slab's edges differ from a thick crystal's, and may be those of either face. An empty level within 1.2 eV of the vacuum is left out.", "r²SCAN+rVV10": {"clean_slab_over_the_whole_zone": {"highest_filled": -8.31, "lowest_empty": -1.59}, "free_adsorbate": {"highest_filled": -7.35, "lowest_empty": -2.88}, "with_the_adsorbate_on_the_mesh": {"highest_filled": -6.47, "lowest_empty": -1.74, "shares_of_those_on_the_adsorbate": [0.9, 0.06]}}, "HSE06": {"clean_slab_over_the_whole_zone": {"highest_filled": -9.17, "lowest_empty": -1.4}, "free_adsorbate": {"highest_filled": -7.97, "lowest_empty": -2.58}, "with_the_adsorbate_on_the_mesh": {"highest_filled": -7.04, "lowest_empty": -1.5, "shares_of_those_on_the_adsorbate": [0.9, 0.06]}}}, "runs_below": "They are those on the slab with its adsorbate, and any that ran out of memory. The references' had like inputs, and are left out with their warnings. The first steps were stopped after six on purpose, which the DFT code can call a failure.", "run_times": ["search for poses with the learned potential PET-MAD-S 1.6.0 and D3 (115 atoms): 819 s on 16 vCPUs (AMD EPYC).", "r²SCAN+rVV10 first steps from several poses in the DFT code, 3 runs (115 atoms): 171 to 266 s each on 8 vCPUs (AMD EPYC).", "r²SCAN+rVV10 relaxation, 4 runs (115 atoms): 32 to 152 s each on 8 vCPUs (AMD EPYC).", "relaxations with a learned potential, and not DFT (115 atoms): 32 s on one shared H100.", "r²SCAN+rVV10 forces at displaced structures, for vibrations, in the DFT code (115 atoms): 828 s on 8 vCPUs (AMD EPYC).", "r²SCAN+rVV10 single point, 4 runs (115 atoms): 83 to 244 s each on 8 vCPUs (AMD EPYC).", "rev-vdW-DF2 and RPBE single points, 2 runs (115 atoms): 27 to 46 s each on 8 vCPUs (AMD EPYC).", "HSE06 single point, 2 runs (115 atoms): 14 to 18 s each on one H200.", "ωB97M-V single point, 2 runs (115 atoms): 16 to 20 s each on one H200."]}